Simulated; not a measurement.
{"formula": "Pd6AuBi3", "space_group": "C2/m", "property": "Mössbauer parameters", "of": {"nucleus": "197Au"}, "method": {"name": "r²SCAN", "program": "dft", "known_error": "Those of linear gold(I) were 11 to 38% too small, and those of square-planar gold(III) up to 1.9 mm/s off, most of all where the measured one is near zero."}, "notes": ["Spin–orbit coupling is left out, which can move the gradients at and beside Au and Bi. In our tests it moved some heavy elements' by next to nothing, and Bi's in Bi₂Se₃ by over half."], "structure": {"cell": {"a": 14.296, "b": 5.869, "c": 4.734, "beta": 92.08}, "sites": [["Pd", "4i", 0.3187, 0, 0.2483], ["Pd", "8j", 0.1408, 0.2536, 0.2439], ["Au", "2a", 0, 0, 0], ["Bi", "2d", 0, 0.5, 0.5], ["Bi", "4i", 0.1839, 0, 0.741]], "relaxed_in": "r²SCAN", "starting_structure": "a calculated one from the Alexandria database"}, "values": {"sites": {"Au": {"isomer_shift_mm_per_s": null, "quadrupole_splitting_mm_per_s": -2.79, "Vzz_1e21_V_per_m2": -24.1, "asymmetry": 0.76, "Vzz_axis": "at 34° to its shortest bond (to Pd)"}}}, "ground_state": {"method": "r²SCAN", "program": "dft", "energy_above_hull_meV_per_atom": 92, "magnetic_order": "none"}, "notes_on_the_results": {"notes": ["The parameters are for atoms at rest. Velocities are for the γ ray of 77.3 keV. The splitting has the sign of eQVzz, for the ground level's tabulated quadrupole moment Q of +547 mb (Stone, IAEA, INDC(NDS)-0833, 2021).", "At Au the isomer shift comes out as +2.44 mm/s.", "By Löwdin's projections in the DFT code, Au's d orbitals hold 9.76 electrons, and dxy + dx²−y² − (dxz + dyz)/2 − dz² is +0.05, with z along the axis of Vzz. These counts move charge from anions to cations, so they compare only between sites with like neighbours, and to about 0.03 electron. A positive imbalance makes Vzz more positive, but uneven p orbitals, which aren't counted, often outweigh it.", "The isomer shift is against a source in Pt, from the density at the nucleus by a straight line that is fitted to the measured shifts of 12 sites. It misses those by nearly a fifth of their range, so the shift isn't given as a value."]}, "run_times": {"this_property": ["r²SCAN single point with electric field gradients (10 atoms, 2,080 k-points): 25 s on 16 vCPUs (AMD EPYC).", "r²SCAN single point with electric field gradients on a coarser k-mesh as a check (10 atoms, 1,008 k-points): 29 s on 16 vCPUs (Intel Xeon).", "r²SCAN single point (10 atoms, 480 k-points): 12 s on 16 vCPUs (AMD EPYC).", "Together these used 18 vCPU-minutes."]}}